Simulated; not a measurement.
{"formula": "Na6Ge2S7", "space_group": "C2/c", "property": "electric field gradients and quadrupole couplings", "method": {"name": "r²SCAN", "program": "dft", "known_error": "In our tests on 74 crystals, 83 quadrupole couplings of various elements lay typically 10% from the measured ones, and within 25% four times in five, though small ones can be far off."}, "notes": ["The gradients are for atoms at rest. Vzz is the tensor's principal value of largest size. A coupling is the size of eQVzz/h, for the isotope's tabulated quadrupole moment Q (Stone, IAEA, INDC(NDS)-0833, 2021). A site's number counts its element's sites in the structure's order.", "The remaining notes are on the crystal's structure and ground state.", "The gap in r²SCAN is typically 20 to 30% too narrow, by our tests."], "caution": "Some of these results are doubtful; see the notes after them.", "structure": {"cell": {"a": 9.084, "b": 10.458, "c": 15.064, "beta": 105}, "sites": [["Na", "4a", 0, 0, 0], ["Na", "4e", 0, 0.078, 0.25], ["Na", "8f", 0.1156, 0.3541, 0.5743], ["Na", "8f", 0.2287, 0.222, 0.8616], ["Ge", "8f", 0.1569, 0.4183, 0.3612], ["S", "4e", 0, 0.5379, 0.25], ["S", "8f", 0.0519, 0.2423, 0.3947], ["S", "8f", 0.1318, 0.1248, 0.679], ["S", "8f", 0.1969, 0.4372, 0.9727]], "relaxed_in": "r²SCAN", "starting_structure": "a measured one from the Crystallography Open Database"}, "values": {"sites": {"Na1": {"Vzz_1e21_V_per_m2": -1.31, "asymmetry": 0.86, "Vzz_axis": "towards a neighbouring S", "isotope": "23Na", "quadrupole_coupling_size_MHz": 3.29, "highest_NQR_line_MHz": 1.84}, "Na2": {"Vzz_1e21_V_per_m2": 1.54, "asymmetry": 0.22, "Vzz_axis": "at 76° to its shortest bond (to S)", "isotope": "23Na", "quadrupole_coupling_size_MHz": 3.87, "highest_NQR_line_MHz": 1.95}, "Na3": {"Vzz_1e21_V_per_m2": 0.65, "asymmetry": 0.92, "Vzz_axis": "at 83° to its shortest bond (to S)", "isotope": "23Na", "quadrupole_coupling_size_MHz": 1.64, "highest_NQR_line_MHz": 0.93}, "Na4": {"Vzz_1e21_V_per_m2": -0.93, "asymmetry": 0.92, "Vzz_axis": "towards a neighbouring S", "isotope": "23Na", "quadrupole_coupling_size_MHz": 2.33, "highest_NQR_line_MHz": 1.32}, "Ge": {"Vzz_1e21_V_per_m2": 5.29, "asymmetry": 0.28, "isotope": "73Ge", "quadrupole_coupling_size_MHz": 25.1, "highest_NQR_line_MHz": 4.16}, "S1": {"Vzz_1e21_V_per_m2": -14.1, "asymmetry": 0.72, "isotope": "33S", "quadrupole_coupling_size_MHz": 23.7, "highest_NQR_line_MHz": 12.8}, "S2": {"Vzz_1e21_V_per_m2": 16.0, "asymmetry": 0.06, "isotope": "33S", "quadrupole_coupling_size_MHz": 26.8, "highest_NQR_line_MHz": 13.4}, "S3": {"Vzz_1e21_V_per_m2": 15.1, "asymmetry": 0.13, "isotope": "33S", "quadrupole_coupling_size_MHz": 25.4, "highest_NQR_line_MHz": 12.7}, "S4": {"Vzz_1e21_V_per_m2": 15.1, "asymmetry": 0.15, "isotope": "33S", "quadrupole_coupling_size_MHz": 25.3, "highest_NQR_line_MHz": 12.7}}}, "ground_state": {"method": "r²SCAN", "program": "dft", "energy_above_hull_meV_per_atom": 0, "magnetic_order": "none"}, "notes_on_the_results": {"notes": ["Where the asymmetry is near 1, Vzz's sign and axis say little."]}, "run_times": {"this_property": ["r²SCAN single point with electric field gradients (30 atoms, 72 k-points): 17 s on 16 vCPUs (AMD EPYC)."]}}